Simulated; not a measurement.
{"series": "Hf0.5Zr0.5O2 with 2 Gd on cation sites, 1 X on cation sites and 1 anion vacancy, in a cell of 32 formula units, stress-free", "what_changes": "the element X", "about": "These values are gathered from the members' own records, and the series may have further members that aren't given here. A pair of members is compared in the methods that have both. The methods disagree on it if two put it in opposite orders, each by more than any stated margin, and it's otherwise too close to tell if one is within that margin. Signs are counted likewise. A percentage is null where the mean size is within the margin. Agreement between methods doesn't show that they're right.", "quantities": [{"quantity": "the monoclinic (P2₁/c) phase's energy over the polar phase's, in meV per formula unit", "methods_and_checks": ["DFT, from structures that the learned potential PET-MAD proposed. Each semilocal functional has its own relaxations, and any other method is a single point on those of r²SCAN+rVV10. The nearest checks against measurements follow, for r²SCAN+rVV10. The tetragonal phase's energy over the monoclinic's at 0 K, against the heats of that change in hot HfO2 and ZrO2: 28% too high on 2 values (mark 30%); the change is 98% off. This missed our marks. Whether the dopants with which one lab found a high remanent polarisation (Y, La, Sr, Ba, Nd, Sm and Er) favour polar over monoclinic HfO2, at 6.25%, more than those with a low one (Al, Ga, In, Mg, Co and Ni): 42 of 42 pairs go the right way. This met our marks. The order within either group wasn't tested. Which way HfO2's phases move with more Y, Sr, Ba, Mg or Ce, against experiment: 5 of 6 go the right way. This met our marks. The wrong one is Mg's."], "members": [{"member": "Si", "r²SCAN+rVV10": -22.2, "r²SCAN": -40.6, "PBEsol": -42.0, "LDA": -27.9, "HSE06": -54.5}, {"member": "Ge", "r²SCAN+rVV10": -24.4, "r²SCAN": -41.4, "PBEsol": -42.3, "LDA": -28.1, "HSE06": -53.0}, {"member": "Ce", "r²SCAN+rVV10": -15.9, "r²SCAN": -34.2, "PBEsol": -34.4, "LDA": -19.9, "HSE06": -46.8}, {"member": "Ti", "r²SCAN+rVV10": -31.4, "r²SCAN": -47.3, "PBEsol": -48.1, "LDA": -35.6, "HSE06": -58.1}], "agreement": {"margin": 2.0, "all methods": {"on_each_member's_sign": {"agree": 4, "disagree": 0}, "on_each_pair's_order": {"agree": 5, "disagree": 0, "too_close_to_tell": 1}}, "r²SCAN against r²SCAN+rVV10": {"on_each_member's_sign": {"agree": 4, "disagree": 0}, "on_each_pair's_order": {"agree": 5, "disagree": 0, "too_close_to_tell": 1}, "mean_difference": -17.4, "mean_absolute_difference_as_percent_of_the_mean_size": 74.1, "mean_absolute_difference_in_changes_between_members_as_percent_of_their_mean_size": 18.1}, "PBEsol against r²SCAN+rVV10": {"on_each_member's_sign": {"agree": 4, "disagree": 0}, "on_each_pair's_order": {"agree": 5, "disagree": 0, "too_close_to_tell": 1}, "mean_difference": -18.2, "mean_absolute_difference_as_percent_of_the_mean_size": 77.6, "mean_absolute_difference_in_changes_between_members_as_percent_of_their_mean_size": 20.3}, "LDA against r²SCAN+rVV10": {"on_each_member's_sign": {"agree": 4, "disagree": 0}, "on_each_pair's_order": {"agree": 5, "disagree": 0, "too_close_to_tell": 1}, "mean_difference": -4.4, "mean_absolute_difference_as_percent_of_the_mean_size": 18.7, "mean_absolute_difference_in_changes_between_members_as_percent_of_their_mean_size": 12.7}, "HSE06 against r²SCAN+rVV10": {"on_each_member's_sign": {"agree": 4, "disagree": 0}, "on_each_pair's_order": {"agree": 5, "disagree": 0, "too_close_to_tell": 1}, "mean_difference": -29.6, "mean_absolute_difference_as_percent_of_the_mean_size": 126.2, "mean_absolute_difference_in_changes_between_members_as_percent_of_their_mean_size": 39.2}}}, {"quantity": "the tetragonal (P4₂/nmc) phase's energy over the polar phase's, in meV per formula unit", "methods_and_checks": ["DFT, from structures that the learned potential PET-MAD proposed. Each semilocal functional has its own relaxations, and any other method is a single point on those of r²SCAN+rVV10. The nearest checks against measurements follow, for r²SCAN+rVV10. The tetragonal phase's energy over the monoclinic's at 0 K, against the heats of that change in hot HfO2 and ZrO2: 28% too high on 2 values (mark 30%); the change is 98% off. This missed our marks. Whether the dopants with which one lab found a high remanent polarisation (Y, La, Sr, Ba, Nd, Sm and Er) favour polar over monoclinic HfO2, at 6.25%, more than those with a low one (Al, Ga, In, Mg, Co and Ni): 42 of 42 pairs go the right way. This met our marks. The order within either group wasn't tested. Which way HfO2's phases move with more Y, Sr, Ba, Mg or Ce, against experiment: 5 of 6 go the right way. This met our marks. The wrong one is Mg's."], "members": [{"member": "Si", "note": "Its own record lists a doubt. Of the Hf and Zr that could have eight bonds in the tetragonal cell, fewer keep them in r²SCAN (51%) than in r²SCAN+rVV10 (83%). So that cell has distorted there, and part of the difference between the functionals is one of structure.", "r²SCAN+rVV10": -17.7, "PBEsol": -17.6, "LDA": -31.8, "HSE06": -14.4}, {"member": "Ge", "r²SCAN+rVV10": -12.1, "r²SCAN": -6.4, "PBEsol": -12.1, "LDA": -25.9, "HSE06": -9.5}, {"member": "Ce", "r²SCAN+rVV10": 13.2, "r²SCAN": 17.8, "PBEsol": 10.6, "LDA": -4.1, "HSE06": 15.7}, {"member": "Ti", "r²SCAN+rVV10": 4.5, "r²SCAN": 10.1, "PBEsol": 4.3, "LDA": -10.1, "HSE06": 6.9}]}, {"quantity": "the polar phase's gap, in eV", "methods_and_checks": ["DFT, from structures that the learned potential PET-MAD proposed. Each semilocal functional has its own relaxations, and any other method is a single point on those of r²SCAN+rVV10. The gap counts a defect's level. The nearest checks against measurements follow. The HSE06 gap, against a film of Hf0.5Zr0.5O2: 6% too high on 1 value (mark 10%). This met our marks."], "members": [{"member": "Si", "r²SCAN+rVV10": 4.14, "r²SCAN": 4.18, "PBEsol": 3.67, "LDA": 3.67, "HSE06": 5.25}, {"member": "Ge", "r²SCAN+rVV10": 4.11, "r²SCAN": 4.11, "PBEsol": 3.63, "LDA": 3.67, "HSE06": 5.22}, {"member": "Ce", "r²SCAN+rVV10": 2.04, "r²SCAN": 2.02, "PBEsol": 1.8, "LDA": 1.84, "HSE06": 3.58}, {"member": "Ti", "r²SCAN+rVV10": 3.11, "r²SCAN": 3.09, "PBEsol": 2.73, "LDA": 2.76, "HSE06": 4.38}], "agreement": {"margin": 0.03, "all methods": {"on_each_member's_sign": {"agree": 4, "disagree": 0}, "on_each_pair's_order": {"agree": 5, "disagree": 0, "too_close_to_tell": 1}}, "r²SCAN against r²SCAN+rVV10": {"on_each_member's_sign": {"agree": 4, "disagree": 0}, "on_each_pair's_order": {"agree": 5, "disagree": 0, "too_close_to_tell": 1}, "mean_difference": 0.0, "mean_absolute_difference_as_percent_of_the_mean_size": 0.6, "mean_absolute_difference_in_changes_between_members_as_percent_of_their_mean_size": 2.7}, "PBEsol against r²SCAN+rVV10": {"on_each_member's_sign": {"agree": 4, "disagree": 0}, "on_each_pair's_order": {"agree": 5, "disagree": 0, "too_close_to_tell": 1}, "mean_difference": -0.393, "mean_absolute_difference_as_percent_of_the_mean_size": 11.7, "mean_absolute_difference_in_changes_between_members_as_percent_of_their_mean_size": 11.1}, "LDA against r²SCAN+rVV10": {"on_each_member's_sign": {"agree": 4, "disagree": 0}, "on_each_pair's_order": {"agree": 5, "disagree": 0, "too_close_to_tell": 1}, "mean_difference": -0.365, "mean_absolute_difference_as_percent_of_the_mean_size": 10.9, "mean_absolute_difference_in_changes_between_members_as_percent_of_their_mean_size": 12.3}, "HSE06 against r²SCAN+rVV10": {"on_each_member's_sign": {"agree": 4, "disagree": 0}, "on_each_pair's_order": {"agree": 5, "disagree": 0, "too_close_to_tell": 1}, "mean_difference": 1.26, "mean_absolute_difference_as_percent_of_the_mean_size": 37.5, "mean_absolute_difference_in_changes_between_members_as_percent_of_their_mean_size": 19.9}}}, {"quantity": "the barrier to uniform reversal by the tetragonal structure, in meV per formula unit", "methods_and_checks": ["DFT, from structures that the learned potential PET-MAD proposed. Each semilocal functional has its own relaxations, and any other method is a single point on those of r²SCAN+rVV10. A barrier is its top over the starting state, so it leaves out the larger climb from any lower structure on the way. Barriers have no measured values. The nearest checks against measurements follow, for r²SCAN+rVV10. The steepest slope of a uniform reversal's energy against its polarisation, on the route where it's least, against the coercive fields along c of (111) HfO2 films with Ce, Y or Zr: 7.7 times as large on 5 values (mark 50%). This missed our marks. Films switch by nuclei and moving walls."], "members": [{"member": "Si", "r²SCAN+rVV10": 45.8, "r²SCAN": 44.7, "PBEsol": 42.1, "LDA": 39.4, "HSE06": 44.5}, {"member": "Ge", "r²SCAN+rVV10": 39.4, "r²SCAN": 39.5, "PBEsol": 37.5, "LDA": 35.3, "HSE06": 38.5}, {"member": "Ce", "r²SCAN+rVV10": 46.8, "r²SCAN": 46.9, "PBEsol": 43.3, "LDA": 38.7, "HSE06": 43.5}, {"member": "Ti", "r²SCAN+rVV10": 31.7, "r²SCAN": 32.1, "PBEsol": 30.6, "LDA": 25.5, "HSE06": 32.1}], "agreement": {"margin": 2.0, "all methods": {"on_each_member's_sign": {"agree": 4, "disagree": 0}, "on_each_pair's_order": {"agree": 5, "disagree": 0, "too_close_to_tell": 1}}, "r²SCAN against r²SCAN+rVV10": {"on_each_member's_sign": {"agree": 4, "disagree": 0}, "on_each_pair's_order": {"agree": 5, "disagree": 0, "too_close_to_tell": 1}, "mean_difference": -0.125, "mean_absolute_difference_as_percent_of_the_mean_size": 1.0, "mean_absolute_difference_in_changes_between_members_as_percent_of_their_mean_size": 8.7}, "PBEsol against r²SCAN+rVV10": {"on_each_member's_sign": {"agree": 4, "disagree": 0}, "on_each_pair's_order": {"agree": 5, "disagree": 0, "too_close_to_tell": 1}, "mean_difference": -2.55, "mean_absolute_difference_as_percent_of_the_mean_size": 6.2, "mean_absolute_difference_in_changes_between_members_as_percent_of_their_mean_size": 18.2}, "LDA against r²SCAN+rVV10": {"on_each_member's_sign": {"agree": 4, "disagree": 0}, "on_each_pair's_order": {"agree": 5, "disagree": 0, "too_close_to_tell": 1}, "mean_difference": -6.2, "mean_absolute_difference_as_percent_of_the_mean_size": 15.1, "mean_absolute_difference_in_changes_between_members_as_percent_of_their_mean_size": 23.6}, "HSE06 against r²SCAN+rVV10": {"on_each_member's_sign": {"agree": 4, "disagree": 0}, "on_each_pair's_order": {"agree": 5, "disagree": 0, "too_close_to_tell": 1}, "mean_difference": -1.27, "mean_absolute_difference_as_percent_of_the_mean_size": 3.6, "mean_absolute_difference_in_changes_between_members_as_percent_of_their_mean_size": 22.2}}}, {"quantity": "the barrier to uniform reversal across the cation planes, in meV per formula unit", "methods_and_checks": ["DFT, from structures that the learned potential PET-MAD proposed. Each semilocal functional has its own relaxations, and any other method is a single point on those of r²SCAN+rVV10. A barrier is its top over the starting state, so it leaves out the larger climb from any lower structure on the way. Barriers have no measured values. The nearest checks against measurements follow, for r²SCAN+rVV10. The steepest slope of a uniform reversal's energy against its polarisation, on the route where it's least, against the coercive fields along c of (111) HfO2 films with Ce, Y or Zr: 7.7 times as large on 5 values (mark 50%). This missed our marks. Films switch by nuclei and moving walls."], "members": [{"member": "Si", "r²SCAN+rVV10": 135.6, "r²SCAN": 147.5, "PBEsol": 133.3, "LDA": 129.6, "HSE06": 163.9}, {"member": "Ge", "r²SCAN+rVV10": 138.3, "r²SCAN": 150.2, "PBEsol": 138.2, "LDA": 134.6, "HSE06": 168.3}, {"member": "Ce", "r²SCAN+rVV10": 140.0, "r²SCAN": 149.6, "PBEsol": 143.0, "LDA": 142.6, "HSE06": 167.7}, {"member": "Ti", "r²SCAN+rVV10": 137.4, "r²SCAN": 146.2, "PBEsol": 137.9, "LDA": 137.9, "HSE06": 161.7}], "agreement": {"margin": 2.0, "all methods": {"on_each_member's_sign": {"agree": 4, "disagree": 0}, "on_each_pair's_order": {"agree": 3, "disagree": 2, "too_close_to_tell": 1}}, "r²SCAN against r²SCAN+rVV10": {"on_each_member's_sign": {"agree": 4, "disagree": 0}, "on_each_pair's_order": {"agree": 3, "disagree": 0, "too_close_to_tell": 3}, "mean_difference": 10.5, "mean_absolute_difference_as_percent_of_the_mean_size": 7.7, "mean_absolute_difference_in_changes_between_members_as_percent_of_their_mean_size": 82.3}, "PBEsol against r²SCAN+rVV10": {"on_each_member's_sign": {"agree": 4, "disagree": 0}, "on_each_pair's_order": {"agree": 3, "disagree": 0, "too_close_to_tell": 3}, "mean_difference": 0.275, "mean_absolute_difference_as_percent_of_the_mean_size": 1.1, "mean_absolute_difference_in_changes_between_members_as_percent_of_their_mean_size": 117.0}, "LDA against r²SCAN+rVV10": {"on_each_member's_sign": {"agree": 4, "disagree": 0}, "on_each_pair's_order": {"agree": 3, "disagree": 0, "too_close_to_tell": 3}, "mean_difference": -1.65, "mean_absolute_difference_as_percent_of_the_mean_size": 2.3, "mean_absolute_difference_in_changes_between_members_as_percent_of_their_mean_size": 212.8}, "HSE06 against r²SCAN+rVV10": {"on_each_member's_sign": {"agree": 4, "disagree": 0}, "on_each_pair's_order": {"agree": 3, "disagree": 0, "too_close_to_tell": 3}, "mean_difference": 27.6, "mean_absolute_difference_as_percent_of_the_mean_size": 20.0, "mean_absolute_difference_in_changes_between_members_as_percent_of_their_mean_size": 125.5}}}, {"quantity": "the barrier on the lowest free path found, in meV per formula unit", "methods_and_checks": ["DFT, from structures that the learned potential PET-MAD proposed. Each semilocal functional has its own relaxations, and any other method is a single point on those of r²SCAN+rVV10. A barrier is its top over the starting state, so it leaves out the larger climb from any lower structure on the way. On a free path the rows of atoms needn't reverse in step, so its barrier depends on the cell's size. The main method is r²SCAN+rVV10. The other methods have only the saddle that is highest in the main one. Barriers have no measured values. The nearest checks against measurements follow, for r²SCAN+rVV10. The steepest slope of a uniform reversal's energy against its polarisation, on the route where it's least, against the coercive fields along c of (111) HfO2 films with Ce, Y or Zr: 7.7 times as large on 5 values (mark 50%). This missed our marks. Films switch by nuclei and moving walls."], "members": [{"member": "Si", "note": "The free path began as the route with the layers changing roles. Its own record lists a doubt. On the route with the layers changing roles, in r²SCAN+rVV10, r²SCAN and PBEsol, an atom ends on another site than its own, as when it fills a vacancy. That hop is part of the route's energies and of the charge that it moves.", "r²SCAN+rVV10": 26.4, "r²SCAN": 22.9, "PBEsol": 22.7, "LDA": 22.8, "HSE06": 22.5}, {"member": "Ge", "r²SCAN+rVV10": 29.8, "r²SCAN": 28.8, "PBEsol": 27.6, "LDA": 28.3, "HSE06": 27.8}, {"member": "Ce", "r²SCAN+rVV10": 34.8, "r²SCAN": 34.3, "PBEsol": 32.6, "LDA": 30.7, "HSE06": 32.6}, {"member": "Ti", "r²SCAN+rVV10": 24.1, "r²SCAN": 23.9, "PBEsol": 22.8, "LDA": 18.6, "HSE06": 22.8}], "agreement": {"margin": 2.0, "all methods": {"on_each_member's_sign": {"agree": 4, "disagree": 0}, "on_each_pair's_order": {"agree": 5, "disagree": 0, "too_close_to_tell": 1}}, "r²SCAN against r²SCAN+rVV10": {"on_each_member's_sign": {"agree": 4, "disagree": 0}, "on_each_pair's_order": {"agree": 5, "disagree": 0, "too_close_to_tell": 1}, "mean_difference": -1.3, "mean_absolute_difference_as_percent_of_the_mean_size": 4.5, "mean_absolute_difference_in_changes_between_members_as_percent_of_their_mean_size": 29.3}, "PBEsol against r²SCAN+rVV10": {"on_each_member's_sign": {"agree": 4, "disagree": 0}, "on_each_pair's_order": {"agree": 5, "disagree": 0, "too_close_to_tell": 1}, "mean_difference": -2.35, "mean_absolute_difference_as_percent_of_the_mean_size": 8.2, "mean_absolute_difference_in_changes_between_members_as_percent_of_their_mean_size": 20.3}, "LDA against r²SCAN+rVV10": {"on_each_member's_sign": {"agree": 4, "disagree": 0}, "on_each_pair's_order": {"agree": 6, "disagree": 0}, "mean_difference": -3.67, "mean_absolute_difference_as_percent_of_the_mean_size": 12.8, "mean_absolute_difference_in_changes_between_members_as_percent_of_their_mean_size": 35.2}, "HSE06 against r²SCAN+rVV10": {"on_each_member's_sign": {"agree": 4, "disagree": 0}, "on_each_pair's_order": {"agree": 5, "disagree": 0, "too_close_to_tell": 1}, "mean_difference": -2.35, "mean_absolute_difference_as_percent_of_the_mean_size": 8.2, "mean_absolute_difference_in_changes_between_members_as_percent_of_their_mean_size": 22.5}}}, {"quantity": "the polarisation that reverses by the tetragonal structure, in μC/cm²", "methods_and_checks": ["DFT, from structures that the learned potential PET-MAD proposed. Each semilocal functional has its own relaxations, and any other method is a single point on those of r²SCAN+rVV10. The nearest checks against measurements follow, for r²SCAN+rVV10. The polarisation by the tetragonal route, against spontaneous ones inferred from Y-doped HfO2 films: 12% off on 3 values (mark 20%). This met our marks. That polarisation, against √3 times the remanent one of (111) HfO2 films with Ce, Y or Zr: 2.1 times as large on 5 values (mark 20%); the changes are 46% off; 2 of 2 go the right way. This missed our marks. A remanent value counts only the part of a film that is polar and switches."], "members": [{"member": "Si", "r²SCAN+rVV10": 43.3, "r²SCAN": 42.0, "PBEsol": 44.5, "LDA": 45.8}, {"member": "Ge", "r²SCAN+rVV10": 45.0, "r²SCAN": 43.4, "PBEsol": 46.2, "LDA": 47.8}, {"member": "Ce", "r²SCAN+rVV10": 46.2, "r²SCAN": 44.6, "PBEsol": 46.7, "LDA": 47.8}, {"member": "Ti", "r²SCAN+rVV10": 48.0, "r²SCAN": 46.1, "PBEsol": 48.6, "LDA": 50.3}], "agreement": {"margin": 0.3, "all methods": {"on_each_member's_sign": {"agree": 4, "disagree": 0}, "on_each_pair's_order": {"agree": 5, "disagree": 0, "too_close_to_tell": 1}}, "r²SCAN against r²SCAN+rVV10": {"on_each_member's_sign": {"agree": 4, "disagree": 0}, "on_each_pair's_order": {"agree": 6, "disagree": 0}, "mean_difference": -1.6, "mean_absolute_difference_as_percent_of_the_mean_size": 3.5, "mean_absolute_difference_in_changes_between_members_as_percent_of_their_mean_size": 11.8}, "PBEsol against r²SCAN+rVV10": {"on_each_member's_sign": {"agree": 4, "disagree": 0}, "on_each_pair's_order": {"agree": 6, "disagree": 0}, "mean_difference": 0.875, "mean_absolute_difference_as_percent_of_the_mean_size": 1.9, "mean_absolute_difference_in_changes_between_members_as_percent_of_their_mean_size": 17.6}, "LDA against r²SCAN+rVV10": {"on_each_member's_sign": {"agree": 4, "disagree": 0}, "on_each_pair's_order": {"agree": 5, "disagree": 0, "too_close_to_tell": 1}, "mean_difference": 2.3, "mean_absolute_difference_as_percent_of_the_mean_size": 5.0, "mean_absolute_difference_in_changes_between_members_as_percent_of_their_mean_size": 24.8}}}, {"quantity": "the polarisation that reverses across the cation planes, in μC/cm²", "methods_and_checks": ["DFT, from structures that the learned potential PET-MAD proposed. Each semilocal functional has its own relaxations, and any other method is a single point on those of r²SCAN+rVV10. The nearest checks against measurements follow, for r²SCAN+rVV10. The polarisation by the tetragonal route, against spontaneous ones inferred from Y-doped HfO2 films: 12% off on 3 values (mark 20%). This met our marks. That polarisation, against √3 times the remanent one of (111) HfO2 films with Ce, Y or Zr: 2.1 times as large on 5 values (mark 20%); the changes are 46% off; 2 of 2 go the right way. This missed our marks. A remanent value counts only the part of a film that is polar and switches."], "members": [{"member": "Si", "r²SCAN+rVV10": 71.2, "r²SCAN": 72.0, "PBEsol": 70.6, "LDA": 71.0}, {"member": "Ge", "r²SCAN+rVV10": 69.5, "r²SCAN": 70.4, "PBEsol": 69.0, "LDA": 69.4}, {"member": "Ce", "r²SCAN+rVV10": 67.7, "r²SCAN": 69.0, "PBEsol": 67.9, "LDA": 68.0}, {"member": "Ti", "r²SCAN+rVV10": 67.4, "r²SCAN": 68.7, "PBEsol": 67.3, "LDA": 67.4}], "agreement": {"margin": 0.3, "all methods": {"on_each_member's_sign": {"agree": 4, "disagree": 0}, "on_each_pair's_order": {"agree": 5, "disagree": 0, "too_close_to_tell": 1}}, "r²SCAN against r²SCAN+rVV10": {"on_each_member's_sign": {"agree": 4, "disagree": 0}, "on_each_pair's_order": {"agree": 5, "disagree": 0, "too_close_to_tell": 1}, "mean_difference": 1.07, "mean_absolute_difference_as_percent_of_the_mean_size": 1.6, "mean_absolute_difference_in_changes_between_members_as_percent_of_their_mean_size": 14.4}, "PBEsol against r²SCAN+rVV10": {"on_each_member's_sign": {"agree": 4, "disagree": 0}, "on_each_pair's_order": {"agree": 5, "disagree": 0, "too_close_to_tell": 1}, "mean_difference": -0.25, "mean_absolute_difference_as_percent_of_the_mean_size": 0.5, "mean_absolute_difference_in_changes_between_members_as_percent_of_their_mean_size": 21.2}, "LDA against r²SCAN+rVV10": {"on_each_member's_sign": {"agree": 4, "disagree": 0}, "on_each_pair's_order": {"agree": 5, "disagree": 0, "too_close_to_tell": 1}, "mean_difference": 0.0, "mean_absolute_difference_as_percent_of_the_mean_size": 0.2, "mean_absolute_difference_in_changes_between_members_as_percent_of_their_mean_size": 12.1}}}]}